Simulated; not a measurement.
{"material": "Al0.75Sc0.25N with Ca on 8.33% of the cation sites and Hf on 8.33% of the cation sites, stress-free", "wanted": "its permittivity, stiffness and piezoelectric constants", "series": ["Wurtzites with 4 Ca on cation sites and 4 Hf on cation sites, in a cell of 48 formula units, stress-free: the host changes", "Al0.75Sc0.25N with 4 X on cation sites and 4 Hf on cation sites, in a cell of 48 formula units, stress-free: the element X changes", "Al0.75Sc0.25N with 4 Ca on cation sites and 4 X on cation sites, in a cell of 48 formula units, stress-free: the element X changes", "Al0.75Sc0.25N with n Ca on cation sites and n Hf on cation sites, in a cell of 48 formula units, stress-free: the number n changes"], "method": "Plane-wave PAW DFT in our DFT code, at 0 K, in a neutral periodic cell of 48 formula units, Al28Sc12Hf4Ca4N48, with a smooth cutoff centred at 570 eV (510 in HSE06). Structures were searched with the learned potential PET-MAD, and relaxed on the forces of r²SCAN+rVV10. The cations are in one fixed quasi-random arrangement. The cell's a and c are relaxed, and it keeps its hexagonal shape. Values in r²SCAN, PBEsol, LDA and HSE06 are each relaxed again in that functional, on its own lattice. Gaps are between the last filled and the first empty level on four k-points that include Γ, after a search for lower electronic states. Optical permittivities and Born charges are by perturbation theory, on k-points that our DFT code refines. The ions' harmonic response, the stiffness and the Berry phases are by finite differences on the k-point (¼, ¼, ¼), and in HSE06 on those four points.", "definitions": "Permittivities are relative and at fixed strain, stiffnesses are at fixed field, and piezoelectric constants are the proper ones. All are those of one domain, with no part from moving walls, hopping defects or a change of phase. Axis 3 is c, from a cation to the anion that it bonds along c, and the tensors are averaged about it. d33f = e33/C33 and e31f = e31 − e33·C13/C33 are a clamped film's, kt² = e33²/(e33² + ε₀·ε33·C33), and the sound speed is the longitudinal one at open circuit. The effective polar frequency is that at which one vibration with all the Born charges' strength would give the ions' part of the permittivity. The shifts are means along axis 3, for a field or a strain along it, and linearity is tested only there. Coordinations are Hoppe's effective ones.", "known_errors": ["Mean errors of r²SCAN+rVV10 against measurements at room temperature, with marks that were set beforehand: undoped wurtzites' stiffness, 5% on 15 values (mark 10%); undoped wurtzites' piezoelectric constants, 17% on 6 values (mark 20%); undoped wurtzites' static permittivity, 8% on 5 values (mark 15%); AlScN's stiffness, 5% on 14 values (mark 10%) and 8% on 6 changes with doping (mark 50%); AlScN's piezoelectric constants e, 10% on 11 values (mark 20%) and 22% on 2 changes with doping (mark 50%); AlScN's piezoelectric constants d, 13% on 7 values (mark 30%); d33 in wurtzite alloys other than AlScN, 57% on 4 values (mark 30%), which misses; their gain in d33, 37% on 6 changes with doping (mark 50%); AlN alloys' coupling, 36% on 7 values (mark 30%) and 65% on 2 changes with doping (mark 50%), which misses; AlN alloys' sound speed, 6% on 5 values (mark 7%) and 20% on 3 changes with doping (mark 50%); AlN alloys' static permittivity, 19% on 8 values (mark 20%); wurtzites' optical permittivity, 12% on 11 values (mark 10%) and 37% on 5 changes with doping (mark 50%), which misses.", "For AlN and its alloys alone, the sizes were off by these amounts: static permittivity −35 to +15% (9 values); constants e −13 to +24% (14 values); constants d −22 to +28% (9 values); coupling −4 to +94% (7 values); stiffness −16 to +14% (19 values); optical permittivity −6 to −3% (3 values).", "Most alloys' measured values are films' or resonators', and laboratories differ by up to about half, so that error may not all be the method's. Strained films, GaN's piezoelectric constants and hosts other than AlN, GaN and ZnO weren't checked against measurements.", "Against denser k-meshes, in three alloys, the semilocal permittivities, stiffnesses and e33 moved by 0.2% at most, and the shears' e by under 2%.", "In 8 polar cells VASP, along our DFT code's patterns of shifts, differed on average by 12.6% in the ions' part of ε33, 1.2% in e33 and 0.3% in C33.", "In 12 nitride alloys, the standard deviation between two or three quasi-random arrangements was 0 to 8% in e33, 1 to 12% in d33f and 0 to 5% in ε33."], "phases": {"wurtzite": {"static_permittivity_33": {"r²SCAN+rVV10": 14.21, "r²SCAN": 14.18, "PBEsol": 15.48, "LDA": 15.39, "HSE06": 14.13}, "static_permittivity_11": {"r²SCAN+rVV10": 9.85, "r²SCAN": 9.9, "PBEsol": 10.44, "LDA": 10.25, "HSE06": 9.65}, "optical_permittivity_33": {"r²SCAN+rVV10": 5.39, "r²SCAN": 5.37, "PBEsol": 5.94, "LDA": 5.9, "HSE06": 5.1}, "optical_permittivity_11": {"r²SCAN+rVV10": 5.13, "r²SCAN": 5.11, "PBEsol": 5.6, "LDA": 5.57, "HSE06": 4.86}, "e33_C_per_m2": {"r²SCAN+rVV10": 2.62, "r²SCAN": 2.52, "PBEsol": 2.85, "LDA": 3.04, "HSE06": 2.64}, "e31_C_per_m2": {"r²SCAN+rVV10": -0.74, "r²SCAN": -0.7, "PBEsol": -0.78, "LDA": -0.83, "HSE06": -0.72}, "e15_C_per_m2": {"r²SCAN+rVV10": -0.27, "r²SCAN": -0.26, "PBEsol": -0.27, "LDA": -0.27, "HSE06": -0.26}, "d33_pm_per_V": {"r²SCAN+rVV10": 27.8, "r²SCAN": 25.5, "PBEsol": 39.9, "LDA": 45.4, "HSE06": 28.3}, "d31_pm_per_V": {"r²SCAN+rVV10": -10.3, "r²SCAN": -9.4, "PBEsol": -14.5, "LDA": -16.5, "HSE06": -10.4}, "d15_pm_per_V": {"r²SCAN+rVV10": -2.9, "r²SCAN": -2.7, "PBEsol": -2.9, "LDA": -2.9, "HSE06": -2.7}, "d33f_pm_per_V": {"r²SCAN+rVV10": 13.74, "r²SCAN": 13.07, "PBEsol": 17.24, "LDA": 18.16, "HSE06": 14.04}, "e31f_C_per_m2": {"r²SCAN+rVV10": -2.53, "r²SCAN": -2.36, "PBEsol": -3.0, "LDA": -3.35, "HSE06": -2.54}, "thickness_coupling_kt2_percent": {"r²SCAN+rVV10": 22.3, "r²SCAN": 20.8, "PBEsol": 26.4, "LDA": 28.9, "HSE06": 22.8}, "C33_GPa": {"r²SCAN+rVV10": 191, "r²SCAN": 193, "PBEsol": 165, "LDA": 168, "HSE06": 188}, "C11_GPa": {"r²SCAN+rVV10": 276, "r²SCAN": 275, "PBEsol": 262, "LDA": 276, "HSE06": 278}, "C12_GPa": {"r²SCAN+rVV10": 148, "r²SCAN": 143, "PBEsol": 145, "LDA": 156, "HSE06": 144}, "C13_GPa": {"r²SCAN+rVV10": 130, "r²SCAN": 127, "PBEsol": 129, "LDA": 138, "HSE06": 129}, "C44_GPa": {"r²SCAN+rVV10": 94, "r²SCAN": 94, "PBEsol": 90, "LDA": 95, "HSE06": 96}, "sound_speed_along_c_km_per_s": {"r²SCAN+rVV10": 7.76, "r²SCAN": 7.75, "PBEsol": 7.43, "LDA": 7.5, "HSE06": 7.74}, "gap_eV": {"r²SCAN+rVV10": 2.48, "r²SCAN": 2.51, "PBEsol": 2.13, "LDA": 2.09, "HSE06": 3.36}, "lattice_constants_A": {"r²SCAN+rVV10": [3.332, 5.02], "r²SCAN": [3.335, 5.041], "PBEsol": [3.34, 4.99], "LDA": [3.318, 4.926], "HSE06": [3.335, 5.022]}, "what_explains_them_in_r²SCAN+rVV10": {"c_over_a": 1.506, "mean_u": 0.4001, "least_and_most_buckling_of_a_column_A": [0.24, 0.67], "volume_per_cation_site_A3": 24.14, "density_g_per_cm3": 4.072, "by_element": {"Al": {"coordination": 3.9, "bond_A": 1.91, "bader_charge_e": 2.49, "born_charge_11_33_e": [2.65, 2.76], "shift_against_N_pm_per_MV_per_cm": 0.32, "shift_against_N_pm_per_percent_of_strain": 1.13}, "Hf": {"coordination": 4.0, "bond_A": 2.05, "bader_charge_e": 2.32, "born_charge_11_33_e": [3.55, 4.12], "shift_against_N_pm_per_MV_per_cm": 0.45, "shift_against_N_pm_per_percent_of_strain": 2.13}, "Sc": {"coordination": 4.0, "bond_A": 2.094, "bader_charge_e": 1.89, "born_charge_11_33_e": [3.02, 3.32], "shift_against_N_pm_per_MV_per_cm": 0.5, "shift_against_N_pm_per_percent_of_strain": 2.07}, "Ca": {"coordination": 4.0, "bond_A": 2.273, "bader_charge_e": 1.43, "born_charge_11_33_e": [2.16, 2.23], "shift_against_N_pm_per_MV_per_cm": 0.39, "shift_against_N_pm_per_percent_of_strain": 2.31}, "N": {"coordination": 3.6, "bond_A": 1.96, "bader_charge_e": -2.24, "born_charge_11_33_e": [-2.78, -2.97]}}, "largest_shear_stress_that_the_held_shape_leaves_GPa": 0.3, "effective_polar_frequency_11_33_per_cm": [581, 453], "ions'_part_of_the_permittivity_33": {"linear": 8.82, "between fields of ±1 MV/cm": 8.81}, "with_the_ions_clamped": {"e33_C_per_m2": -0.48, "C33_GPa": 348}, "ions'_part_of_e33_C_per_m2": {"linear": 3.1, "between strains of ±0.5%": 3.1}}}}, "changes": {"from": "AlN with Sc on 25% of the cation sites, stress-free", "the wurtzite phase's static permittivity along c": {"r²SCAN+rVV10": 2.24, "r²SCAN": 2.2, "PBEsol": 2.68, "LDA": 2.81, "HSE06": 2.27, "methods_agree_on_the_sign": "yes"}, "the wurtzite phase's e33, in C/m²": {"r²SCAN+rVV10": 0.37, "r²SCAN": 0.35, "PBEsol": 0.49, "LDA": 0.55, "HSE06": 0.37, "methods_agree_on_the_sign": "yes"}, "the wurtzite phase's d33 with its plane clamped, in pm/V": {"r²SCAN+rVV10": 4.68, "r²SCAN": 4.41, "PBEsol": 6.69, "LDA": 7.32, "HSE06": 4.84, "methods_agree_on_the_sign": "yes"}, "the wurtzite phase's thickness coupling kt², in %": {"r²SCAN+rVV10": 6.2, "r²SCAN": 5.8, "PBEsol": 8.4, "LDA": 9.4, "HSE06": 6.2, "methods_agree_on_the_sign": "yes"}, "the wurtzite phase's C33, in GPa": {"r²SCAN+rVV10": -57, "r²SCAN": -58, "PBEsol": -59, "LDA": -62, "HSE06": -58, "methods_agree_on_the_sign": "yes"}}, "r²SCAN+rVV10_structure_of_the_wurtzite_phase": {"cell_A": [[9.997, 0.0, 0.0], [0.0, 11.544, 0.0], [0.0, 0.0, 10.04]], "fractional_positions": {"Al": "0.0035 0.0026 0.0039; 0.1632 0.2452 0.0129; 0.9948 0.1587 0.2475; 0.1631 0.4086 0.2461; 0.9956 0.9996 0.5006; 0.9959 0.1559 0.7570; 0.0000 0.4906 0.0065; 0.1588 0.9238 0.2583; 0.0050 0.5057 0.5038; 0.1614 0.7529 0.5119; 0.9956 0.6735 0.7599; 0.1600 0.9217 0.7484; 0.3407 0.1692 0.2583; 0.5018 0.4083 0.2651; 0.5147 0.2515 0.5004; 0.3347 0.4968 0.0165; 0.4975 0.7548 0.0023; 0.5040 0.9207 0.2516; 0.4960 0.7522 0.5035; 0.4969 0.9194 0.7598; 0.8448 0.2430 0.0017; 0.6683 0.1677 0.2495; 0.8326 0.2432 0.5016; 0.6749 0.1587 0.7600; 0.8314 0.7591 0.0077; 0.8329 0.9293 0.2479; 0.6644 0.4979 0.4980; 0.8433 0.9200 0.7626", "Hf": "0.1612 0.2461 0.4852; 0.1651 0.4147 0.7594; 0.8406 0.4063 0.7319; 0.6717 0.6805 0.7435", "Sc": "0.1629 0.7558 0.9833; 0.3219 0.9992 0.0115; 0.4977 0.2505 0.9994; 0.3341 0.9891 0.4813; 0.3337 0.1584 0.7405; 0.4965 0.4099 0.7366; 0.3313 0.6814 0.2448; 0.3277 0.5065 0.4775; 0.3331 0.6713 0.7428; 0.6699 0.9968 0.9866; 0.8336 0.4023 0.2633; 0.6579 0.6708 0.2531", "Ca": "0.0049 0.6669 0.2352; 0.6665 0.0084 0.5038; 0.6713 0.4989 0.9944; 0.8426 0.7555 0.4823", "N": "0.0051 0.0045 0.1912; 0.1679 0.2426 0.2098; 0.9887 0.1624 0.4384; 0.1492 0.4142 0.4403; 0.9994 0.0024 0.6929; 0.1468 0.2457 0.6913; 0.0051 0.1645 0.9472; 0.1700 0.4140 0.9637; 0.0047 0.4737 0.1894; 0.1809 0.7803 0.1811; 0.0313 0.6535 0.4586; 0.1486 0.9112 0.4486; 0.0061 0.5126 0.6983; 0.1532 0.7585 0.7128; 0.9824 0.6537 0.9548; 0.1530 0.9292 0.9333; 0.3313 0.0076 0.2268; 0.4988 0.2498 0.2079; 0.3484 0.1762 0.4535; 0.5070 0.4112 0.4617; 0.3316 0.9861 0.6971; 0.5194 0.2335 0.6924; 0.3175 0.1710 0.9479; 0.4736 0.4154 0.9384; 0.3326 0.4869 0.2152; 0.4978 0.7668 0.1875; 0.3290 0.6850 0.4660; 0.4969 0.8981 0.4340; 0.3230 0.4975 0.6859; 0.5018 0.7672 0.6931; 0.3439 0.6561 0.9583; 0.4858 0.9096 0.9457; 0.6609 0.0080 0.2017; 0.8365 0.2325 0.1889; 0.6732 0.1966 0.4320; 0.8400 0.4161 0.4822; 0.6697 0.9949 0.7405; 0.8361 0.2274 0.6903; 0.6824 0.1772 0.9444; 0.8642 0.3963 0.9332; 0.6586 0.4894 0.2229; 0.8174 0.7716 0.1957; 0.6416 0.6547 0.4658; 0.8506 0.9374 0.4277; 0.6719 0.5021 0.7035; 0.8465 0.7623 0.7133; 0.6653 0.6948 0.9466; 0.8546 0.9156 0.9504"}}, "run_times": ["one phase's search with PET-MAD, and its r²SCAN+rVV10 relaxations in our DFT code, 2 runs (96 atoms): 194 to 430 s each on 8 vCPUs (AMD EPYC, Intel Xeon).", "r²SCAN+rVV10 relaxations and responses to fields and strains, for 1 phase, in our DFT code (96 atoms): 1,526 s on 16 vCPUs (AMD EPYC).", "the phases relaxed again in r²SCAN, in our DFT code, with steps from PET-MAD (96 atoms): 66 s on 8 vCPUs (Intel Xeon).", "r²SCAN relaxations and responses to fields and strains, for 1 phase, in our DFT code (96 atoms): 648 s on 16 vCPUs (AMD EPYC).", "the phases relaxed again in PBEsol, in our DFT code, with steps from PET-MAD (96 atoms): 106 s on 8 vCPUs (Intel Xeon).", "PBEsol relaxations and responses to fields and strains, for 1 phase, in our DFT code (96 atoms): 351 s on 16 vCPUs (AMD EPYC).", "the phases relaxed again in LDA, in our DFT code, with steps from PET-MAD (96 atoms): 96 s on 8 vCPUs (Intel Xeon).", "LDA relaxations and responses to fields and strains, for 1 phase, in our DFT code (96 atoms): 511 s on 16 vCPUs (Intel Xeon).", "HSE06 relaxations and responses to fields and strains, for 1 phase, in our DFT code (96 atoms): 7,776 s on 16 vCPUs (AMD EPYC)."]}